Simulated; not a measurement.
{"formula": "MgAl6O10", "space_group": "Cm", "property": "relaxed structure and formation energy", "method": {"name": "r²SCAN", "program": "dft", "known_error": "On oxides and halides in our tests, it missed measured formation enthalpies by 0.07 eV per atom and volumes by 1% on average. Its competing phases and elements may have used any of our builds. Put on one zero, their energies agreed within 0.13 meV per atom in nine of ten, but about one magnetic run in fifty ended in another state."}, "notes": ["A learned potential took the relaxation's first steps, and DFT finished it. No distortion of lower symmetry was looked for, except any that an order of spins or orbitals brings, so the crystal may be unstable against one.", "The hull is built from a list of measured and predicted phases of these elements, in the same method. Most of those were relaxed by a learned potential and then loosely by DFT, which in a few left the potential's cell as it was.", "A label such as Mg1 counts that element's sites, in the structure's order.", "The formation energy is relative to hcp Mg, fcc Al and O₂ molecules.", "The relaxed crystal is itself among the listed phases, one from the Materials Project.", "The gap in r²SCAN is typically 20 to 30% too narrow, by our tests."], "caution": "Some of these results are doubtful; see the notes after them.", "values": {"formation_energy_eV_per_atom": -3.237, "energy_above_hull_meV_per_atom": 49, "cohesive_energy_eV_per_atom": 6.28, "band_gap_eV": 2.8, "density_g_per_cm3": 3.62, "volume_Å3_per_atom": 9.33, "magnetic_order": "none", "dimensions_of_bonding": 3, "is_polar": true, "nearest_neighbours_Å": {"Al–O": 1.74, "Mg–O": 1.86}, "neighbours": {"Mg1, Mg2, Mg3 and Mg4": "4 O at 1.86 to 2.06 Å [MgO₄ tetrahedron, angles 102 to 116°]", "Al1, Al2, Al4, Al5, Al8, Al10, Al11, Al15, Al16, Al17, Al18 and Al19": "6 O at 1.80 to 2.03 Å [AlO₆ octahedron, uneven bonds, angles 79 to 105°]", "Al3, Al7 and Al13": "4 O at 1.74 to 1.85 Å [AlO₄ tetrahedron, angles 104 to 116°]", "Al6 and Al9": "4 O at 1.75 to 1.88 Å [AlO₄ tetrahedron, angles 104 to 115°]", "Al12": "4 O (1 at 1.74, 2 at 1.87 and 1 at 1.88 Å) [AlO₄ tetrahedron]", "Al14": "6 O (3 at 1.81, 1 at 1.99 and 2 at 2.00 Å) [AlO₆ octahedron, uneven bonds, angles 84 to 95°]", "O1, O4, O6, O9, O14, O24, O26, O28 and O29": "3 Al at 1.81 to 2.01 Å and 1 Mg at 1.88 to 2.01 Å", "O2": "2 Al at 1.80 Å and 1 Mg at 1.86 Å", "O3, O5 and O7": "4 Al at 1.80 to 1.99 Å", "O8, O13, O22, O23 and O30": "3 Al at 1.74 to 1.93 Å", "O10 and O18": "4 Al at 1.83 to 1.93 Å", "O11": "4 Al (1 at 1.77 and 3 at 2.00 Å)", "O12, O16, O20, O21 and O25": "4 Al at 1.83 to 2.03 Å", "O15 and O27": "3 Al at 1.74 to 1.94 Å", "O17 and O19": "3 Al at 1.87 to 1.93 Å and 1 Mg at 1.98 to 2.06 Å"}, "shortest_distances_of_other_pairs_Å": {"Al–Al": 2.76, "Mg–Al": 3.16, "Mg–Mg": 3.46}, "lowest_mixture_of_other_formulas": [{"formula": "Al2O3", "space_group": "R-3c", "share_of_atoms": 0.588, "formation_energy_eV_per_atom": -3.308, "structure_is_from": "the Materials Project"}, {"formula": "MgAl2O4", "space_group": "Fd-3m", "share_of_atoms": 0.412, "formation_energy_eV_per_atom": -3.254, "structure_is_from": "the Materials Project"}], "energy_above_that_mixture_meV_per_atom": 49}, "structure": {"cell": {"a": 9.771, "b": 5.671, "c": 23.144, "beta": 98.2}, "sites": [["Mg", "2a", 0.002, 0, -0.0005], ["Mg", "2a", 0.0589, 0, 0.1564], ["Mg", "2a", 0.2465, 0, 0.7381], ["Mg", "2a", 0.6519, 0, 0.9483], ["Al", "2a", 0.1119, 0, 0.3705], ["Al", "2a", 0.1279, 0, 0.8706], ["Al", "2a", 0.1983, 0, 0.5992], ["Al", "2a", 0.327, 0, 0.9741], ["Al", "2a", 0.3267, 0, 0.4762], ["Al", "2a", 0.3969, 0, 0.2016], ["Al", "2a", 0.4546, 0, 0.3493], ["Al", "2a", 0.5302, 0, 0.0753], ["Al", "2a", 0.5982, 0, 0.7932], ["Al", "2a", 0.7201, 0, 0.6651], ["Al", "2a", 0.7368, 0, 0.1772], ["Al", "2a", 0.792, 0, 0.3972], ["Al", "2a", 0.8458, 0, 0.5413], ["Al", "2a", 0.922, 0, 0.7653], ["Al", "4b", 0.0717, 0.2561, 0.4767], ["Al", "4b", 0.176, 0.2486, 0.2755], ["Al", "4b", 0.2774, 0.2524, 0.0753], ["Al", "4b", 0.3735, 0.2454, 0.8706], ["Al", "4b", 0.4713, 0.2489, 0.6652], ["O", "2a", 0.0511, 0, 0.7164], ["O", "2a", 0.0917, 0, 0.2377], ["O", "2a", 0.1705, 0, 0.5205], ["O", "2a", 0.1967, 0, 0.025], ["O", "2a", 0.2706, 0, 0.3276], ["O", "2a", 0.2765, 0, 0.8258], ["O", "2a", 0.3768, 0, 0.1197], ["O", "2a", 0.375, 0, 0.6289], ["O", "2a", 0.4572, 0, 0.917], ["O", "2a", 0.4744, 0, 0.43], ["O", "2a", 0.5716, 0, 0.7161], ["O", "2a", 0.5837, 0, 0.2246], ["O", "2a", 0.6683, 0, 0.5169], ["O", "2a", 0.6812, 0, 0.0302], ["O", "2a", 0.7631, 0, 0.3213], ["O", "2a", 0.7832, 0, 0.8205], ["O", "2a", 0.8628, 0, 0.1202], ["O", "2a", 0.8729, 0, 0.6212], ["O", "2a", 0.9713, 0, 0.9097], ["O", "2a", 0.9821, 0, 0.4258], ["O", "4b", 0.0199, 0.2365, 0.8204], ["O", "4b", 0.0418, 0.2526, 0.3294], ["O", "4b", 0.1255, 0.2498, 0.6287], ["O", "4b", 0.1338, 0.2749, 0.1193], ["O", "4b", 0.2174, 0.23, 0.4275], ["O", "4b", 0.2326, 0.2238, 0.9171], ["O", "4b", 0.3094, 0.2512, 0.2208], ["O", "4b", 0.3323, 0.2821, 0.7165], ["O", "4b", 0.4183, 0.2208, 0.0248], ["O", "4b", 0.4215, 0.2467, 0.5168]], "relaxed_in": "r²SCAN", "before_relaxation": {"source": "a calculated one from the Materials Project", "space_group": "Cm", "cell": {"a": 9.873, "b": 5.73, "c": 23.39, "beta": 98.21}, "sites": [["Mg", "2a", 0, 0, 0], ["Mg", "2a", 0.0569, 0, 0.1564], ["Mg", "2a", 0.2468, 0, 0.7387], ["Mg", "2a", 0.6505, 0, 0.9485], ["Al", "2a", 0.1123, 0, 0.3701], ["Al", "2a", 0.127, 0, 0.8711], ["Al", "2a", 0.1992, 0, 0.5997], ["Al", "2a", 0.3253, 0, 0.9744], ["Al", "2a", 0.3279, 0, 0.476], ["Al", "2a", 0.3952, 0, 0.2014], ["Al", "2a", 0.4555, 0, 0.3492], ["Al", "2a", 0.5281, 0, 0.0754], ["Al", "2a", 0.5977, 0, 0.7937], ["Al", "2a", 0.721, 0, 0.6656], ["Al", "2a", 0.7351, 0, 0.1769], ["Al", "2a", 0.7923, 0, 0.3968], ["Al", "2a", 0.8471, 0, 0.5409], ["Al", "2a", 0.922, 0, 0.7658], ["Al", "4b", 0.0729, 0.2561, 0.4765], ["Al", "4b", 0.1758, 0.2485, 0.2753], ["Al", "4b", 0.2752, 0.2525, 0.0753], ["Al", "4b", 0.3725, 0.2452, 0.8711], ["Al", "4b", 0.4719, 0.2492, 0.6657], ["O", "2a", 0.0513, 0, 0.7171], ["O", "2a", 0.0917, 0, 0.2377], ["O", "2a", 0.1718, 0, 0.5208], ["O", "2a", 0.1948, 0, 0.0251], ["O", "2a", 0.2716, 0, 0.3272], ["O", "2a", 0.2757, 0, 0.8263], ["O", "2a", 0.3749, 0, 0.1197], ["O", "2a", 0.3758, 0, 0.6296], ["O", "2a", 0.4558, 0, 0.9175], ["O", "2a", 0.4755, 0, 0.4298], ["O", "2a", 0.572, 0, 0.7168], ["O", "2a", 0.5822, 0, 0.2244], ["O", "2a", 0.6697, 0, 0.5165], ["O", "2a", 0.679, 0, 0.0303], ["O", "2a", 0.7631, 0, 0.3209], ["O", "2a", 0.7825, 0, 0.821], ["O", "2a", 0.8608, 0, 0.12], ["O", "2a", 0.8736, 0, 0.6212], ["O", "2a", 0.9702, 0, 0.9101], ["O", "2a", 0.9829, 0, 0.4254], ["O", "4b", 0.0194, 0.2368, 0.821], ["O", "4b", 0.0423, 0.2526, 0.3292], ["O", "4b", 0.1263, 0.2496, 0.6294], ["O", "4b", 0.1316, 0.2748, 0.1192], ["O", "4b", 0.2183, 0.2295, 0.4273], ["O", "4b", 0.2314, 0.2237, 0.9175], ["O", "4b", 0.3083, 0.2518, 0.2203], ["O", "4b", 0.3328, 0.2823, 0.717], ["O", "4b", 0.4161, 0.2208, 0.025], ["O", "4b", 0.4228, 0.2468, 0.5165]]}}, "notes_on_the_results": {"notes": ["Through their 4 O, Mg1, Mg3 and Mg4 each share corners with 12 Al. Through its 4 O, Mg2 shares corners with 11 Al. Through its 4 to 6 O, each Al shares edges with 0 to 6 Al, and corners with 0 to 6 Mg and 0 to 12 Al (Al–O–Al 118 to 134°).", "Another structure of this formula, one from the Materials Project in space group Cm too but with its atoms arranged differently, lies 11 meV per atom below the crystal. That structure has a formation energy of −3.248 eV per atom and 9.3 Å³ per atom, and is listed with 68 atoms in its primitive cell. On its own mesh of k-points, that structure's gap is 4.5 eV in r²SCAN.", "No moments survive from a start with parallel spins.", "Whether the band gap is direct is left open, since the calculated cell is nearly 5 copies of a smaller one, whose bands it folds together."]}, "run_times": {"relaxation_and_ground_state": ["The learned potential PET-MAD, first guess at the structure, which DFT may not use (68 atoms): 25 s on 4 vCPUs (AMD EPYC).", "r²SCAN single point, 2 runs (68 atoms): 21 s (16 k-points, spin-polarised) and 34 s (64 k-points) on 16 vCPUs (AMD EPYC).", "r²SCAN relaxation (68 atoms, 16 k-points, 6 steps): 18 s on 16 vCPUs (AMD EPYC).", "r²SCAN single point with band energies, 3 runs (68 atoms, 16 k-points): from 20 s (bands at 13 k-points) to 34 s (bands at 27 k-points) on 16 vCPUs (AMD EPYC), summing to 86 s.", "Together these used 44 vCPU-minutes."]}}